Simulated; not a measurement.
{"formula": "RbICl2", "space_group": "R-3m", "property": "effective masses", "method": {"name": "r²SCAN+rVV10 without spin–orbit coupling or phonons, as the bare bands' conductivity masses, averaged over each edge's carriers at 300 K", "program": "The DFT code and BoltzTraP2 26.3.1", "known_error": "In our tests against HSE06 with spin–orbit coupling, r²SCAN's mean masses were 8% off for the electrons of 12 semiconductors and 13% off for the holes of nine, which were mostly too light."}, "notes": ["A carrier's mass is the harmonic mean over directions.", "The distance to the next band is the least at one k-point, among the states within 0.1 eV of the edge.", "Spin–orbit coupling on its heavy atoms can change the masses markedly.", "Coordinates of k are in the reciprocal axes of the conventional cell.", "The remaining notes are on the crystal's structure and ground state.", "The gap of a halide in r²SCAN+rVV10 is typically 25 to 35% too narrow, by our tests."], "caution": "The crystal's structure or ground state is in some doubt; see the notes after the results.", "structure": {"cell": {"a": 6.034, "c": 12.198}, "sites": [["Rb", "3a", 0, 0, 0], ["I", "3b", 0, 0, 0.5], ["Cl", "6c", 0, 0, 0.2907]], "relaxed_in": "r²SCAN+rVV10", "starting_structure": "a calculated one from the Alexandria database"}, "values": {"electron_mass_mₑ": 1.2, "electron_masses_by_direction_mₑ": {"in the ab plane": 2.5, "along c": 0.57}, "electron_density_of_states_mass_mₑ": 2.2, "effective_density_of_conduction_states_at_300_K_per_cm3": 7.9e+19, "conduction_bottom_at": "near k = (0, 0, 0.66)", "distance_to_the_next_conduction_band_eV": 3.43, "hole_mass_mₑ": 1.4, "hole_masses_by_direction_mₑ": {"in the ab plane": 2.0, "along c": 0.82}, "hole_density_of_states_mass_mₑ": 3.5, "effective_density_of_valence_states_at_300_K_per_cm3": 1.6e+20, "valence_top_at": "zone-boundary point k = (0, 0.5, 1)", "distance_to_the_next_valence_band_eV": 0.36}, "ground_state": {"method": "r²SCAN+rVV10", "program": "dft", "energy_above_hull_meV_per_atom": 22, "magnetic_order": "none"}, "notes_on_the_results": {"notes": ["The remaining notes are on the crystal's structure and ground state.", "The crystal lies 22 meV per atom above another structure of this formula, one from our own calculations in space group Pnma."]}, "run_times": {"this_property": ["r²SCAN+rVV10 single point with band energies, 4 runs (4 atoms, 80 k-points): from 4 s (bands at 1 k-point) to 21 s (bands at 255 k-points) on 4 vCPUs (Intel Xeon), summing to 47 s.", "r²SCAN+rVV10 single point with band energies, 2 runs (4 atoms, 80 k-points, bands at 320 k-points): 9 to 10 s each on 16 vCPUs (Intel Xeon).", "BoltzTraP2, band interpolation and Boltzmann transport (4 atoms, 3 bands, 559 irreducible k-points): 7 s on 4 vCPUs (Intel Xeon).", "Together these used 8.7 vCPU-minutes."]}}